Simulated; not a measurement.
{"stack_from_the_bottom_up": "Al3Sc(111) | about 7.5 Cl atoms per nm² | Al3Sc(111)", "subject": "The electrical resistance and the adhesion of a join that holds foreign atoms, such as an etch, a precursor or the air leaves, as at the floor of a via in a chip's wiring.", "series": ["Conductors on both sides of about 7.5 Cl atoms per nm² (what changes is the conductor)", "Cl between two crystals of Al3Sc(111) (what changes is its amount)", "About 7.5 foreign atoms per nm² between two crystals of Al3Sc(111) (what changes is their element)"], "method": {"structure": "Plane-wave PAW r²SCAN in our DFT code, at 0 K, with a smooth cutoff centred on 450 eV and no spin–orbit coupling. The slab has 131 atoms and 87 Å², with vacuum beyond it and a dipole correction. Its crystals share one plane lattice, at which each bulk was relaxed along the normal. Each lead's outer planes keep that bulk's spacing, and the upper ones move as one block. The rest was relaxed with 12 k-points in the plane and 0.2 eV of Gaussian smearing, without spin.", "search": "The learned potentials PET-MAD-XS and PET-MAD proposed forms, in 2,115 relaxations and short anneals. Those varied each crystal's translation and twin, the foreign atoms' places, those of a compound's unlike atoms, and the number of each lead's atoms at its face (by whole formula units), which come from or go to its bulk. The first, independent searches ended 0.01, 0.03, 0.04 and 0.09 J/m² over PET-MAD's lowest, and others went on from their forms, so a lower one may well exist. r²SCAN relaxed 13 forms, and the lowest that kept both leads' crystals whole is given. The faces, their orientation and the repeat were chosen, and the foreign atoms were kept at the join and from forming a gas's molecules, so their loss wasn't tried.", "resistance": "Landauer transmission at zero bias between two semi-infinite perfect crystals, from plane-wave PAW DFT in our DFT code, in r²SCAN, PBEsol and LAK (the meta-GGA of Lebeda, Aschebrock and Kümmel), all on one structure. The junction's potential comes from a slab of 227 atoms, with about 15 Å or more of each crystal, k-points that span 38 Å or more, a Gaussian smearing of 0.1 eV and no search for lower electronic states. Each crystal's potential comes from a bulk run of its own. The plane waves fade out smoothly around 360 eV in r²SCAN, 390 eV in PBEsol and 570 eV in LAK. The conductance per area, G, is averaged over the electrons' energies at 300 K, with the atoms at rest, and is summed over 74 inequivalent k-points in r²SCAN, on a fixed mesh of 12×12. With G₁ and G₂ the perfect crystals' ballistic conductances, the specific resistance is 1/G − (1/G₁ + 1/G₂)/2, a formula that takes the arriving electrons' directions to be randomised. 1 fΩ m² is 10⁻¹⁵ Ω m².", "adhesion": "The work of separation is the least that was found for a cut at the join, with the foreign atoms free to take any place on either face, so a fast crack may need more. The leads' atoms only relax after each such move, though that can rebuild a face. None comes from or goes to the bulk on parting, so the faces keep any vacancies of the join. The potentials relaxed 870 partings, and r²SCAN their best 6. Those came from two independent searches, whose works differed by 0.06 J/m² (21.5%). They tried other places for the foreign atoms only in cuts that ran among them or within about a plane of the nearest, though then from any depth, and only relaxed the other cuts. Each half keeps the stack's plane lattice, and was shaken and relaxed by r²SCAN, with no other search for reconstructions. The energies are single points with 22 k-points and 0.15 eV of smearing, extrapolated to none, each with a search for lower electronic states, which tries other magnetic orders in r²SCAN only. PBEsol and RPBE use r²SCAN's structures, scaled evenly to their own mean volume of the two leads."}, "checks_and_errors": {"resistance": "This method missed its lab check. On sharp joins of 27 pairs of elemental metals, the main method differed from the resistances measured in cold, mostly sputtered multilayers by a factor of 1.8 on average, with 16 too high, and several off by over threefold. A magnet counted by a quarter of the sum of its two spins' resistances. Without the 4 pairs that mix most in those samples the mean factor was 1.6. Where two pairs' measurements differ by over 75%, it ordered them rightly 83% of the time. Through a layer of h-BN it was many orders of magnitude under the one measurement, whose transferred sheet may not have been in clean contact. We found no usable measurement for a conducting liner, a residue or a compound's join. As a second code, SIESTA with TBtrans repeated 88 of our smaller junctions in PBEsol, on the same structures and by the same formula. Of those, 53 had a liner or residue, and 81 were drawn at random. It gave no result on 2 more. It hadn't finished 2 more. Our DFT code's whole resistance differed from SIESTA's by a median 1.9%, and by at most 17%.", "adhesion": "Works of adhesion missed our lab check, on 12 similar pairs, nearly all with Cu. Clean cells at 0 K differed from the measurements, most of which were made hot, by 99% of their size on average (10 too high).", "our_tests_of_these_stacks": "In 12 stacks, longer leads with refined k-points moved the resistance by under 4%, but by 9% through graphene. In eight, denser k-points moved the work by under 1%. The structure is far less sure. Nearly tied forms have differed twofold in resistance. In ten such joins a repeat of 1.6 to 2 times the area, with nearly the same amount, changed the resistance by a median 11% and by up to 33%. It changed the work by a median 11% and by up to 43%, except that the weakest join's doubled. Those changes include any misses of the searches. In 12 drawn at random, a search of twice the effort from another seed ended over 0.01 J/m² lower twice and higher twice, by up to 0.09 J/m² (about 4% of a typical work). ", "limits": "A join with foreign atoms is in the lowest form that was found with the conductors' faces free to rearrange, and not as a process would leave it. Leads of one conductor are aligned or twinned, so their clean join has no ordinary grain boundary and little or no resistance, whereas two conductors' has its own. The repeat is too small for wide islands. Semilocal functionals can make an oxide or a halide conduct too well."}, "layers_in_r²SCAN": {"lower Al3Sc": {"crystal": "L12", "surface_cells": 3, "principal_strains_in_the_plane_percent": [0.0, 0.0], "strain_along_the_normal_percent": 0.0}, "Cl": {"atoms": {"Cl": 7}, "atoms_per_nm2": 8.1, "range_of_their_heights_A": 1.46}, "upper Al3Sc": {"crystal": "L12", "surface_cells": 3, "principal_strains_in_the_plane_percent": [0.0, 0.0], "strain_along_the_normal_percent": 0.0, "least_angle_between_its_closest_rows_and_those_of_the_crystal_below_deg": 0, "orientation": "the lower lead's, turned by 180° about the normal"}, "the_conductor's_atoms_at_the_join_beyond_two_perfect_faces": 4}, "resistance": {"by_method": {"r²SCAN": {"specific_resistance_fOhm_m2": 17.8, "conductance_per_fOhm_m2": 0.05088, "perfect_crystal's_ballistic_conductance_per_fOhm_m2": 0.54, "percent_of_channels_reflected": 90.6, "change_in_the_resistance_on_every_other_k_point_percent": -0.3}, "PBEsol": {"specific_resistance_fOhm_m2": 14.3, "conductance_per_fOhm_m2": 0.06209, "perfect_crystal's_ballistic_conductance_per_fOhm_m2": 0.541, "percent_of_channels_reflected": 88.5, "change_in_the_resistance_on_every_other_k_point_percent": -0.3}, "LAK": {"specific_resistance_fOhm_m2": 20.8, "conductance_per_fOhm_m2": 0.04415, "perfect_crystal's_ballistic_conductance_per_fOhm_m2": 0.54, "percent_of_channels_reflected": 91.8, "change_in_the_resistance_on_every_other_k_point_percent": -1.3}}, "range_across_methods_as_percent_of_their_mean": 37.1, "what_it_adds_to_a_via_of_10_by_10_nm_in_r²SCAN_ohm": 178}, "adhesion": {"the weakest cut": {"work_of_separation_J_m2": {"r²SCAN": 0.26, "PBEsol": 0.31, "RPBE": -0.08}, "Cl_atoms_on_each_half": {"lower": 3, "upper": 4}, "outer_layers_of_each_relaxed_half_ending_at_its_face": {"lower": "9 Al + 3 Sc / 1 Al + 1 Sc / 3 Cl", "upper": "9 Al + 2 Sc / 1 Al / 1 Al + 1 Sc / 3 Cl / 1 Cl"}, "work_functions_of_the_parted_faces_in_r²SCAN_eV": {"lower half": 4.67, "upper half": 5.02}}}, "other_low_forms": [{"r²SCAN_energy_over_the_given_form_J_m2": 0.003, "r²SCAN_specific_resistance_fOhm_m2": 20.1}, {"r²SCAN_energy_over_the_given_form_J_m2": 0.018, "r²SCAN_specific_resistance_fOhm_m2": 29.0}], "with_copper_for_comparison": {"Cu(111) | about 7.5 Cl atoms per nm² | Cu(111)": {"specific_resistance_fOhm_m2": {"r²SCAN": 3.69, "PBEsol": 2.92, "LAK": 4.34}, "work_of_separation_J_m2": {"r²SCAN": 0.26, "PBEsol": 0.26, "RPBE": -0.12}}}, "bonds_and_charges_in_r²SCAN": {"Cl": {"its_atoms": {"Cl": {"atoms": 7}}, "their_neighbours": {"Cl-Al": {"shortest_A": 2.34, "within_2.68_A": {"for_each_atom": 0.4, "mean_A": 2.47}}, "Cl-Cl": {"shortest_A": 3.12}, "Cl-Sc": {"shortest_A": 2.45, "within_2.96_A": {"for_each_atom": 1.9, "mean_A": 2.6}}}, "the_leads'_atoms_that_it_touches_beyond_that_range": {"Sc": {"atoms": 7}, "Al": {"atoms": 3}}}, "the leads' deeper relaxed planes": {"lower Al3Sc": {"Al": {"atoms": 18}, "Sc": {"atoms": 6}}, "upper Al3Sc": {"Sc": {"atoms": 6}, "Al": {"atoms": 18}}}}, "notes": ["From the bottom up, the repeat's layers of atoms around the Cl are 9 Al + 3 Sc / 1 Al / 4 Cl + 2 Sc (over 0.8 Å) / 3 Cl + 1 Al (over 0.7 Å) / 1 Al / 9 Al + 2 Sc, with 1.8, 0.8, 1.4, 1.4 and 0.8 Å between their mean heights. The plane there that the fewest bonds between the leads' atoms cross has 3% as many as in the lower crystal, counting a bond as fading from 2.98 to 3.32 Å.", "On parting, 1 Sc of the leads moved by over 1 Å (up to 1.8), and the work includes whatever that rebuilding gains.", "A small or negative work, as in RPBE, is unsure, since these methods have no long-range dispersion and only r²SCAN relaxed the gap. A negative one can mean that the rearranged halves lie lower, or that the faces repel at that gap in that method."], "structure": {"about": "The relaxed slab. Its first 24 atoms and its next 24 are perfect crystal, which the lower and the upper lead continue.", "cell_A": [[10.0101, 0.0, 0.0], [-5.005, 8.669, 0.0], [0.0, 0.0, 39.0]], "atoms_A": [["Al", -1.668, 5.779, 8.859], ["Al", 3.337, 2.89, 8.859], ["Al", 8.342, 0.0, 8.859], ["Al", 0.834, 1.445, 8.859], ["Al", 0.834, 7.224, 8.859], ["Al", 5.839, 4.334, 8.859], ["Al", 0.834, 4.334, 8.859], ["Al", 5.839, 1.445, 8.859], ["Al", -4.171, 7.224, 8.859], ["Sc", -1.668, 2.89, 8.859], ["Sc", 3.337, 0.0, 8.859], ["Sc", 3.337, 5.779, 8.859], ["Al", 1.668, 0.0, 6.5], ["Al", 1.668, 5.779, 6.5], ["Al", 6.673, 2.89, 6.5], ["Al", -0.834, 4.334, 6.5], ["Al", 4.171, 1.445, 6.5], ["Al", 4.171, 7.224, 6.5], ["Al", -0.834, 7.224, 6.5], ["Al", 4.171, 4.334, 6.5], ["Al", -0.834, 1.445, 6.5], ["Sc", -3.337, 5.779, 6.5], ["Sc", 1.668, 2.89, 6.5], ["Sc", 6.673, 0.0, 6.5], ["Sc", -3.445, 6.032, 29.365], ["Sc", 6.566, 0.253, 29.365], ["Sc", 1.56, 3.142, 29.365], ["Al", 4.063, 4.587, 29.365], ["Al", -0.942, 7.477, 29.365], ["Al", -0.942, 1.698, 29.365], ["Al", 4.063, 7.477, 29.365], ["Al", 4.063, 1.698, 29.365], ["Al", -0.942, 4.587, 29.365], ["Al", 6.566, 3.142, 29.365], ["Al", 1.56, 6.032, 29.365], ["Al", 1.56, 0.253, 29.365], ["Sc", -0.108, 0.253, 31.724], ["Sc", 4.897, 3.142, 31.724], ["Sc", -0.108, 6.032, 31.724], ["Al", 2.395, 7.477, 31.724], ["Al", 2.395, 1.698, 31.724], ["Al", -2.61, 4.587, 31.724], ["Al", 7.4, 1.698, 31.724], ["Al", 2.395, 4.587, 31.724], ["Al", -2.61, 7.477, 31.724], ["Al", 4.897, 6.032, 31.724], ["Al", 4.897, 0.253, 31.724], ["Al", -0.108, 3.142, 31.724], ["Al", -1.774, 5.771, 15.971], ["Al", 3.372, 2.908, 15.979], ["Al", 8.333, 0.031, 15.78], ["Al", 0.852, 1.367, 15.907], ["Al", 0.877, 7.303, 15.861], ["Al", 5.838, 4.282, 16.084], ["Al", 0.909, 4.301, 15.916], ["Al", 5.88, 1.483, 15.899], ["Al", -4.184, 7.27, 16.002], ["Sc", -1.58, 2.883, 16.222], ["Sc", 3.391, 0.014, 16.144], ["Sc", 3.337, 5.838, 16.229], ["Al", 1.654, -0.007, 13.627], ["Al", 1.669, 5.779, 13.632], ["Al", 6.666, 2.903, 13.654], ["Al", -0.828, 4.344, 13.657], ["Al", 4.181, 1.469, 13.628], ["Al", 4.185, 7.227, 13.616], ["Al", -0.836, 7.21, 13.629], ["Al", 4.194, 4.32, 13.676], ["Al", -0.826, 1.454, 13.594], ["Sc", -3.342, 5.778, 13.585], ["Sc", 1.678, 2.884, 13.567], ["Sc", 6.663, 0.008, 13.5], ["Al", 0.003, 2.893, 11.232], ["Al", 4.994, 0.001, 11.22], ["Al", 5.008, 5.777, 11.237], ["Al", -2.503, 7.221, 11.235], ["Al", 2.508, 4.34, 11.241], ["Al", 7.514, 1.458, 11.222], ["Al", 2.506, 1.442, 11.235], ["Al", 2.509, 7.215, 11.22], ["Al", -2.498, 4.333, 11.243], ["Sc", 0.0, -0.003, 11.221], ["Sc", 0.0, 5.779, 11.243], ["Sc", 5.005, 2.892, 11.241], ["Sc", -3.4, 6.035, 22.056], ["Sc", 4.343, 8.605, 18.341], ["Sc", 1.625, 3.223, 22.066], ["Al", 3.996, 4.857, 22.373], ["Al", -0.831, 7.539, 22.298], ["Al", 9.037, 1.639, 22.267], ["Al", 1.574, 6.182, 22.32], ["Al", 4.234, 1.55, 22.322], ["Al", -1.013, 4.371, 22.312], ["Al", 6.57, 2.969, 22.194], ["Al", -0.178, 5.822, 20.399], ["Al", 1.7, 0.349, 22.235], ["Sc", -0.035, 0.254, 24.673], ["Sc", 4.883, 3.202, 24.609], ["Sc", -0.131, 5.98, 24.715], ["Al", 2.377, 7.499, 24.628], ["Al", 2.417, 1.75, 24.605], ["Al", -2.623, 4.579, 24.552], ["Al", 7.396, 1.64, 24.559], ["Al", 2.378, 4.615, 24.615], ["Al", -2.576, 7.463, 24.546], ["Al", 4.952, 6.072, 24.638], ["Al", 4.959, 0.242, 24.583], ["Al", -0.077, 3.116, 24.582], ["Sc", -1.776, 3.144, 26.96], ["Sc", 3.23, 6.031, 27.004], ["Sc", 3.224, 0.244, 26.968], ["Al", 5.726, 1.704, 26.985], ["Al", 0.733, 4.575, 27.015], ["Al", -4.273, 7.467, 27.005], ["Al", 5.731, 4.592, 26.992], ["Al", 0.724, 7.474, 27.01], ["Al", 0.737, 1.708, 27.003], ["Al", 8.236, 0.259, 26.995], ["Al", 3.226, 3.142, 26.989], ["Al", -1.791, 6.028, 27.003], ["Al", 6.607, 0.254, 21.481], ["Cl", -0.693, 2.398, 18.698], ["Al", 0.03, 5.841, 17.825], ["Cl", 3.443, 6.323, 18.723], ["Cl", 6.724, 0.491, 19.157], ["Cl", 2.766, 3.263, 19.746], ["Al", 3.885, 7.587, 22.376], ["Sc", 4.812, 2.384, 18.489], ["Cl", 3.572, 0.273, 18.631], ["Cl", -3.926, 7.752, 20.089], ["Cl", 6.258, 3.996, 19.931]]}, "run_times": ["r²SCAN relaxation of a bulk crystal, in our DFT code (4 atoms): 8 s on 16 vCPUs (AMD EPYC).", "r²SCAN relaxation of the bulk crystals on their common plane lattice, in our DFT code (4 atoms): 22 s on 16 vCPUs (AMD EPYC).", "search for the stack's forms with the learned potentials PET-MAD-XS and PET-MAD, 7 runs (127 to 131 atoms): 1,625 to 5,197 s each on 16 vCPUs (AMD EPYC, Intel Xeon).", "r²SCAN relaxation of the stack, in our DFT code, 13 runs (127 to 131 atoms): 15 to 23 s each on one H200.", "r²SCAN single point of a strained bulk crystal, in our DFT code (4 atoms): 35 s on 16 vCPUs (AMD EPYC).", "r²SCAN single point, in our DFT code, 5 runs (65 to 131 atoms): 23 to 46 s each on one H200.", "search for the weakest cut with the learned potentials PET-MAD-XS and PET-MAD, 2 runs (131 atoms): 321 to 445 s each on 16 vCPUs (AMD EPYC).", "r²SCAN relaxation of one of the parted halves, in our DFT code, 12 runs (61 to 70 atoms): 8 to 15 s each on one H200.", "PBEsol relaxation of a bulk crystal, in our DFT code (4 atoms): 8 s on 16 vCPUs (AMD EPYC).", "PBEsol single point, in our DFT code, 3 runs (65 to 131 atoms): 12 to 25 s each on one H200.", "RPBE relaxation of a bulk crystal, in our DFT code (4 atoms): 12 s on 16 vCPUs (AMD EPYC).", "RPBE single point, in our DFT code, 3 runs (65 to 131 atoms): 13 to 19 s each on one H200.", "r²SCAN transmission in our DFT code, 3 runs (227 atoms): 56 to 61 s each on one H200.", "PBEsol transmission in our DFT code (227 atoms): 58 s on one H200.", "LAK transmission in our DFT code (227 atoms): 102 s on one H200."]}